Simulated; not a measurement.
{"formula": "C9H11NO5S", "space_group": "P2_1", "property": "orbital make-up of the electronic states", "method": {"name": "r²SCAN+rVV10, with Löwdin's projections of the states", "program": "our DFT code", "known_error": "In our tests on 61 crystals, our DFT code and VASP agreed within 0.05 eV on a centre and 1 point on a share nine times in ten, but another choice of orbitals often changes a share by 10 to 60% of itself, and typically moves a centre by 0.1 eV, or by 0.3 for an early metal's d and 0.7 for a metal's p."}, "notes": ["Our DFT code projects the states on free atoms' orbitals, made orthogonal by Löwdin's method, and our own script averages over energy, so counts and shares are approximate.", "A shell's centre is the mean energy of the middle 80% of its filled states, over all its element's atoms, and its marks are the means around their 10% and 90% points. Its count includes its share of the bonds, so a formally empty shell has one too.", "Energies are from the valence-band top, and states are counted down to −12 eV. A shell may have gaps between its marks, so its centre is a mean and needn't be a level. Weight in a distant band can pull a mark far out, and the centre too.", "The shares of the highest filled and the lowest empty state are means over any states that are degenerate with them. Those within 0.3 eV can differ, since a flatter band nearby can outweigh that state.", "The rest of the states lies in shells that aren't named, such as most elements' outer s, or in no orbital, as between the atoms.", "The remaining notes are on the crystal's structure and ground state.", "In a crystal of molecules, the gap in r²SCAN+rVV10 was typically 35 to 45% narrower than by G₀W₀ in our tests."], "caution": "Some of these results are doubtful; see the notes after them.", "values": {"filled_shells": {"C 2p": {"electrons_per_atom": 2.8, "centre_eV": -4.29, "lower_mark_eV": -9.0, "upper_mark_eV": -0.5}, "H 1s": {"electrons_per_atom": 0.6, "centre_eV": -5.58, "lower_mark_eV": -9.5, "upper_mark_eV": -2.3}, "O 2p": {"electrons_per_atom": 4.8, "centre_eV": -3.03, "lower_mark_eV": -7.1, "upper_mark_eV": -0.5}, "N 2p": {"electrons_per_atom": 3.9, "centre_eV": -6.98, "lower_mark_eV": -8.9, "upper_mark_eV": -3.7}, "S 3p": {"electrons_per_atom": 1.5, "centre_eV": -6.32, "lower_mark_eV": -10.1, "upper_mark_eV": -3.9}}, "shares_within_0.3_eV_of_the_valence_band_top_percent": {"C 2p": 79, "O 2p": 17, "H 1s": 2, "the rest": 1}, "shares_within_0.3_eV_of_the_conduction_band_bottom_percent": {"C 2p": 81, "O 2p": 6, "H 1s": 2, "S 3p": 2, "N 2p": 1, "the rest": 8}, "shares_of_the_highest_filled_state_percent": {"C 2p": 71, "O 2p": 25, "H 1s": 3, "the rest": 1}, "shares_of_the_lowest_empty_state_percent": {"C 2p": 82, "O 2p": 5, "S 3p": 2, "H 1s": 2, "the rest": 8}}, "structure": {"cell": {"a": 5.498, "b": 9.108, "c": 10.271, "beta": 99.01}, "sites": [["C", "2a", 0.0507, 0, 0.4806], ["C", "2a", 0.081, 0.0348, 0.6136], ["C", "2a", 0.0795, 0.5556, 0.817], ["C", "2a", 0.1206, 0.7209, 0.829], ["C", "2a", 0.1757, 0.0182, 0.2551], ["C", "2a", 0.2083, 0.0576, 0.3988], ["C", "2a", 0.2752, 0.126, 0.6666], ["C", "2a", 0.399, 0.1505, 0.4536], ["C", "2a", 0.435, 0.1834, 0.5874], ["H", "2a", -0.0042, 0.5472, 1.0101], ["H", "2a", 0.0431, 0.491, 0.3239], ["H", "2a", 0.0978, 0.4265, 0.5596], ["H", "2a", 0.0723, 0.384, 0.9489], ["H", "2a", 0.2028, 0.9004, 0.2429], ["H", "2a", 0.2249, 0.5058, 0.7708], ["H", "2a", 0.2876, 0.5086, 1.0024], ["H", "2a", 0.3122, 0.0752, 0.207], ["H", "2a", 0.3765, 0.8635, 0.8498], ["H", "2a", 0.4145, 0.7537, 0.37], ["H", "2a", 0.5198, 0.1975, 0.3908], ["O", "2a", 0.0433, 0.3062, 0.158], ["O", "2a", 0.0753, 0.1926, 0.8717], ["O", "2a", 0.3522, 0.7568, 0.827], ["O", "2a", 0.4251, 0.0284, 0.9034], ["O", "2a", 0.4871, 0.2885, 0.8613], ["N", "2a", 0.1088, 0.4951, 0.9532], ["S", "2a", 0.321, 0.1647, 0.8376]], "relaxed_in": "r²SCAN+rVV10", "starting_structure": "a measured one from the Crystallography Open Database"}, "ground_state": {"method": "r²SCAN+rVV10", "program": "our DFT code", "energy_above_hull_meV_per_atom": 168, "magnetic_order": "none"}, "notes_on_the_results": {"notes": ["What a shell has below the lowest energy that is counted, as in the 2s bands of N, O and F, is left out, so its count can be short. That limit may run through a band here, so the marks and centres of S 3p may depend on it."]}, "run_times": {"this_property": ["Our DFT code, r²SCAN+rVV10 single point with density of states (54 atoms, 45 k-points, 360-point k-mesh for the density of states): 2.5 min on 16 vCPUs (AMD EPYC)."]}}